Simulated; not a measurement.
{"formula": "CsB9H14", "space_group": "P-1", "property": "spin–orbit splittings at the band edges", "method": {"name": "r²SCAN with spin–orbit coupling", "program": "dft", "known_error": "In our tests on 11 semiconductors with no atom heavier than tellurium, r²SCAN's split-off energies were typically 5% under the measured ones (in Carrier and Wei, arXiv:cond-mat/0403409), while its gaps are usually too narrow, and its spin splittings have had only one test against measurement (Sakano et al., arXiv:1205.3005)."}, "notes": ["The bands, and so the gap, were made self-consistent with spin–orbit coupling, with no atom moved.", "The crystal has an inversion, which with time reversal keeps every level twofold, so no band's spins are split.", "Coordinates of k are in the reciprocal axes of the conventional cell.", "The remaining notes are on the crystal's structure and ground state.", "The gap in r²SCAN is typically 20 to 30% too narrow, by our tests."], "values": {"r²SCAN_gap_without_the_coupling_eV": 4.06, "r²SCAN_gap_with_the_coupling_eV": 4.06, "valence_top_at": "near k = (−0.46, 0.12, 0.42)", "conduction_bottom_at": "near k = (0.47, 0.45, −0.08)", "valence_spin_splitting_meV": 0, "valence_spin_splitting_coefficient_α_eV_Å": 0, "conduction_spin_splitting_meV": 0, "conduction_spin_splitting_coefficient_α_eV_Å": 0}, "structure": {"cell": {"a": 5.712, "b": 8.793, "c": 9.81, "alpha": 87.49, "beta": 83.44, "gamma": 81.67}, "sites": [["Cs", "2i", 0.0881, 0.2812, 0.2849], ["B", "2i", 0.1123, 0.1408, 0.7716], ["B", "2i", 0.139, 0.3151, 0.8522], ["B", "2i", 0.177, 0.3044, 0.6692], ["B", "2i", 0.2567, 0.1296, 0.9186], ["B", "2i", 0.2837, 0.1141, 0.6152], ["B", "2i", 0.3504, 0.9953, 0.7702], ["B", "2i", 0.3822, 0.3849, 0.7528], ["B", "2i", 0.4063, 0.296, 0.9178], ["B", "2i", 0.466, 0.2753, 0.5812], ["H", "2i", 0.0308, 0.6054, 0.0945], ["H", "2i", 0.0344, 0.3855, 0.6085], ["H", "2i", 0.079, 0.9007, 0.2208], ["H", "2i", 0.18, 0.0815, 0.0273], ["H", "2i", 0.1987, 0.0683, 0.5218], ["H", "2i", 0.2951, 0.8683, 0.7857], ["H", "2i", 0.3378, 0.7326, 0.3824], ["H", "2i", 0.4171, 0.5154, 0.7405], ["H", "2i", 0.4299, 0.6882, 0.183], ["H", "2i", 0.4506, 0.3592, 0.0142], ["H", "2i", 0.4403, 0.0029, 0.2319], ["H", "2i", 0.4612, 0.3362, 0.4698], ["H", "2i", 0.482, 0.1474, 0.9281], ["H", "2i", 0.4918, 0.8812, 0.4193]], "relaxed_in": "r²SCAN", "starting_structure": "a calculated one from the Materials Project"}, "ground_state": {"method": "r²SCAN", "program": "dft", "energy_above_hull_meV_per_atom": 71, "magnetic_order": "none"}, "notes_on_the_results": {"notes": ["Without the coupling, neither edge is a threefold level that lies clear of the other bands, so no split-off energy is given."]}, "run_times": {"this_property": ["r²SCAN+SOC single point with band energies (48 atoms, 24 k-points, with a search for the band edges over many further k-points): 23 s on 16 vCPUs (AMD EPYC)."]}}